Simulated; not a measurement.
{"formula": "CoCN2", "space_group": "P6_3/mmc", "property": "infrared spectrum", "method": {"name": "r²SCAN, from the harmonic vibrations at Γ and the Born charges, with those charges from Berry phases, and with the electronic permittivity in HSE06", "program": "dft", "known_error": "In our tests of r²SCAN on 200 measured infrared and Raman lines of 41 crystals, half of the frequencies were within 1.6% and nine in ten within 7%, soft ones worst, but no intensity was compared with a measurement; none of those tests was on a magnet."}, "notes": ["In our tests HSE06's electronic permittivity was 5% below the measured one in MnO, and 7 to 25% below PBEsol+U's in four oxides.", "By symmetry, the optical modes are A1g + E1g + 2E2g, seen in Raman spectra alone; 2A2u + 2E1u, seen in infrared spectra alone; and 2B1g + 2B2u + 2E2u, seen in neither.", "Only a few kinds of bond are examined in naming a mode's motion, so it may also stretch others.", "The lines are at their harmonic, transverse frequencies. Stability away from Γ wasn't calculated. Intensities are areas, averaged over directions and for a mole of the formula as it's written. A relative one has the largest as 100, and is null where symmetry forbids the line. Brackets give the direction of the field that is absorbed. Only the main shares of the kinetic energy are given.", "The remaining notes are on the crystal's structure and ground state.", "r²SCAN can choose the wrong magnetic order, or give one to a crystal that really has none.", "r²SCAN puts the magnetic metals Cr, Fe and Co too low in energy beside many of their compounds, so this crystal's energy above the hull may be too high."], "caution": "The crystal's structure or ground state is in some doubt; see the notes after the results.", "values": {"infrared_active_lines": 4, "strongest_line_cm-1": 2043, "its_intensity_km_per_mol": 5423, "total_intensity_km_per_mol": 6453, "highest_polar_longitudinal_frequency_cm-1": 2246, "lines": [{"frequency_cm-1": 53, "symmetry": "E2u", "relative_intensity": null, "raman_active": false, "kinetic_energy": "Co 68%, N 32%"}, {"frequency_cm-1": 227, "symmetry": "E2g", "relative_intensity": null, "raman_active": true, "kinetic_energy": "N 63%, C 37%", "motion": "shifts CN₂ groups"}, {"frequency_cm-1": 245, "symmetry": "B2u", "relative_intensity": null, "raman_active": false, "kinetic_energy": "Co 100%"}, {"frequency_cm-1": 248, "symmetry": "E1g", "relative_intensity": null, "raman_active": true, "kinetic_energy": "N 100%", "motion": "turns CN₂ groups"}, {"frequency_cm-1": 280, "symmetry": "A2u (∥ c)", "relative_intensity": 13, "raman_active": false, "kinetic_energy": "N 46%, Co 40%", "motion": "shifts CN₂ groups"}, {"frequency_cm-1": 282, "symmetry": "E1u (⊥ c)", "relative_intensity": 5, "raman_active": false, "kinetic_energy": "Co 40%, N 34%, C 26%", "motion": "shifts CN₂ groups"}, {"frequency_cm-1": 311, "symmetry": "E2u", "relative_intensity": null, "raman_active": false, "kinetic_energy": "N 68%, Co 32%", "motion": "turns CN₂ groups"}, {"frequency_cm-1": 377, "symmetry": "B1g", "relative_intensity": null, "raman_active": false, "kinetic_energy": "N 70%, C 30%", "motion": "shifts CN₂ groups"}, {"frequency_cm-1": 624, "symmetry": "E2g", "relative_intensity": null, "raman_active": true, "kinetic_energy": "C 63%, N 37%", "motion": "bends CN₂ groups"}, {"frequency_cm-1": 629, "symmetry": "E1u (⊥ c)", "relative_intensity": 1, "raman_active": false, "kinetic_energy": "C 61%, N 38%", "motion": "bends CN₂ groups"}, {"frequency_cm-1": 1291, "symmetry": "B2u", "relative_intensity": null, "raman_active": false, "kinetic_energy": "N 100%", "motion": "stretches C–N symmetrically"}, {"frequency_cm-1": 1314, "symmetry": "A1g", "relative_intensity": null, "raman_active": true, "kinetic_energy": "N 100%", "motion": "stretches C–N symmetrically"}, {"frequency_cm-1": 2043, "symmetry": "A2u (∥ c)", "relative_intensity": 100, "raman_active": false, "kinetic_energy": "C 74%, N 26%", "motion": "stretches C–N antisymmetrically"}, {"frequency_cm-1": 2178, "symmetry": "B1g", "relative_intensity": null, "raman_active": false, "kinetic_energy": "C 70%, N 30%", "motion": "stretches C–N antisymmetrically"}]}, "structure": {"cell": {"a": 3.171, "c": 9.345}, "sites": [["Co", "2a", 0, 0, 0], ["C", "2c", "1/3", "2/3", 0.25], ["N", "4f", "1/3", "2/3", 0.1187]], "relaxed_in": "r²SCAN", "starting_structure": "a calculated one from the Materials Project"}, "ground_state": {"method": "r²SCAN", "program": "dft", "energy_above_hull_meV_per_atom": 109, "magnetic_order": "antiferromagnetic"}, "notes_on_the_results": {"notes": ["The Born charges, as means over directions and each element's atoms, are 2.41 for Co, 1.91 for C and −2.16 for N. A line's dipole needn't follow from the mean Born charges, since their principal values run from 1.92 to 3.40 for Co, from −0.11 to 5.95 for C and from −4.67 to −0.90 for N.", "The remaining notes are on the crystal's structure and ground state.", "Without a U, the gap in r²SCAN of a compound with moments on an open d shell can be several times too narrow."]}, "run_times": {"this_property": ["r²SCAN finite-difference Γ-point phonons with their ground state (8 atoms, 400 k-points, spin-polarised): 49 s on 16 vCPUs (AMD EPYC).", "r²SCAN single point with Berry-phase polarisation, 2 runs (8 atoms, 576 k-points, spin-polarised): 14 to 21 s each on 4 vCPUs (Intel Xeon).", "r²SCAN single point with Berry-phase polarisation, 4 runs (8 atoms, 576 k-points, spin-polarised): 14 to 46 s each on 16 vCPUs, summing to 90 s.", "HSE06 single point (8 atoms, 147 k-points, spin-polarised): 15 s on 16 vCPUs (AMD EPYC).", "HSE06 DFPT permittivity and Born charges with their ground state (8 atoms, 147 k-points, further k-points of its own for the field's response, spin-polarised): 2.5 min on 16 vCPUs (Intel Xeon).", "Together these used 83 vCPU-minutes."]}}